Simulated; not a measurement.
{"formula": "AgSe2Br6", "space_group": "P-1", "property": "relaxed structure and formation energy", "method": {"name": "r²SCAN+rVV10", "program": "dft", "known_error": "On crystals of molecules or chains in our tests, it missed measured formation enthalpies by 0.07 eV per atom and volumes by 3% on average. Its competing phases and elements may have used any of our builds. Put on one zero, their energies agreed within 0.13 meV per atom in nine of ten, but about one magnetic run in fifty ended in another state."}, "notes": ["The hull is built from a list of measured and predicted phases of these elements, in the same method. Most of those were relaxed by a learned potential and then loosely by DFT, which in a few left the potential's cell as it was.", "In our tests the cohesive energies of 22 transition metals missed by 0.4 eV per atom on average, and a compound carries its elements' errors in proportion.", "A label such as Br1 counts that element's sites, in the structure's order.", "The formation energy is relative to fcc Ag, trigonal Se and solid Br₂.", "Our list of phases has no other structure of this formula, so none was compared.", "Its gap is called direct or indirect in the zone of the magnetic cell, which is twice as large as the crystal's primitive cell and folds its bands.", "r²SCAN+rVV10 can choose the wrong magnetic order, or give one to a crystal that really has none."], "caution": "Some of these results are doubtful; see the notes after them.", "structure": {"cell": {"a": 4.161, "b": 7.791, "c": 8.819, "alpha": 102.39, "beta": 102.7, "gamma": 89.03}, "sites": [["Ag", "1a", 0, 0, 0], ["Se", "2i", 0.3503, 0.2366, 0.2357], ["Br", "2i", 0.0763, 0.4961, 0.2098], ["Br", "2i", 0.2533, 0.1966, 0.4757], ["Br", "2i", 0.3396, 0.1517, 0.8481]], "relaxed_in": "r²SCAN+rVV10", "before_relaxation": {"source": "a calculated one, made by putting other elements into a structure from the Materials Project or the Crystallography Open Database and relaxing it with the learned potential PET-OMat", "space_group": "P-1", "cell": {"a": 4.904, "b": 7.866, "c": 9.369, "alpha": 103.83, "beta": 95.47, "gamma": 90.77}, "sites": [["Ag", "1a", 0, 0, 0], ["Se", "2i", 0.3334, 0.2156, 0.2033], ["Br", "2i", 0.0877, 0.4743, 0.202], ["Br", "2i", 0.2802, 0.1869, 0.4443], ["Br", "2i", 0.3347, 0.124, 0.8542]]}}, "values": {"formation_energy_eV_per_atom": -0.17, "energy_above_hull_meV_per_atom": 35, "cohesive_energy_eV_per_atom": 2.11, "band_gap_eV": 0.1, "gap_is_direct": false, "least_direct_gap_eV": 0.31, "density_g_per_cm3": 4.54, "volume_Å3_per_atom": 30.25, "magnetic_order": "antiferromagnetic", "kind_of_order_is_decided_in_this_method": true, "net_moment_μB_per_formula_unit": 0.0, "dimensions_of_bonding": 1, "is_polar": false, "nearest_neighbours_Å": {"Se–Br": 2.32, "Ag–Br": 2.6}, "neighbours": {"Ag": "4 Br (2 at 2.60 and 2 at 3.11 Å) and 2 Se at 2.64 Å", "Se": "2 Br at 2.32 and 2.33 Å (102° apart) and 1 Ag at 2.64 Å", "Br1": "1 Se at 2.33 Å", "Br2": "1 Se at 2.32 Å", "Br3": "2 Ag at 2.60 and 3.11 Å (93° apart)"}, "lowest_mixture_of_other_formulas": [{"formula": "SeBr4", "space_group": "C2/c", "share_of_atoms": 0.667, "formation_energy_eV_per_atom": -0.154, "structure_is_by_analogy": true}, {"formula": "Ag5Br6", "space_group": "C2/m", "share_of_atoms": 0.244, "formation_energy_eV_per_atom": -0.418, "structure_is_from": "Alexandria"}, {"formula": "Se", "share_of_atoms": 0.089}], "energy_above_that_mixture_meV_per_atom": 35}, "notes_on_the_results": {"notes": ["DFT reaches this structure both by itself and after a learned potential has taken the relaxation's first steps. No distortion of lower symmetry was looked for, except any that an order of spins or orbitals brings, so the crystal may be unstable against one.", "Through its 4 Br, Ag shares edges with 2 Ag. That count leaves out Se.", "The strongest bonds, judged by their lengths, form chains, and the shortest contact between those is Br–Br at 3.29 Å.", "In r²SCAN+rVV10, a gap as narrow as this crystal's is often half the real one, or less."]}, "run_times": {"relaxation_and_ground_state": ["r²SCAN+rVV10 single point, 6 runs (9 atoms): from 12 s (72 k-points, light settings) to 26 s (30 k-points, spin-polarised) on 4 vCPUs (Intel Xeon), summing to 91 s.", "r²SCAN+rVV10 single point, 15 runs (light settings): from 7 s to 30 s (both of those: 9 atoms, 72 k-points, spin-polarised) on 16 vCPUs (Intel Xeon), summing to 3.4 min.", "r²SCAN+rVV10 relaxation, 9 runs: from 15 s (9 atoms, 63 k-points, spin-polarised, 2 steps) to 1.8 min (18 atoms, 180 k-points, spin-polarised, 7 steps) on 16 vCPUs (Intel Xeon), summing to 9.1 min.", "r²SCAN+rVV10 single point with band energies, 3 runs (18 atoms, 180 k-points, spin-polarised): from 49 s (bands at 30 k-points) to 2.6 min (bands at 106 k-points) on 16 vCPUs (Intel Xeon), summing to 5.9 min.", "Together these used 5.0 vCPU-hours."]}}